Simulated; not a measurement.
{"formula": "FeAuO3", "space_group": "C2/m", "property": "refractive index and optical absorption", "method": {"name": "r²SCAN+U by independent particles, moved to HSE06's gap, without excitons, local fields, phonons or spin–orbit coupling", "program": "dft", "known_error": "We have no test on magnets, and in our tests on 54 other crystals with direct gaps over 1.2 eV, it missed the refractive index measured below the gap by 3% on average."}, "notes": ["Spin–orbit coupling, which is left out, widens the band gap by an estimated 0.08 eV, and may move the onsets by as much.", "The onsets share the error of HSE06's gap. In our tests on 44 magnetic insulators of 3d metals, HSE06 missed the measured gap, mostly an edge of absorption, by 0.7 eV on average, and was usually too wide.", "The remaining notes are on the crystal's structure and ground state.", "In our tests on oxides, the gap in r²SCAN with a U missed measured ones by 0.5 eV on average, and was about as often too wide as too narrow.", "r²SCAN+U can choose the wrong magnetic order, or give one to a crystal that really has none."], "caution": "Some of these results are doubtful; see the notes after them.", "values": {"refractive_index_at_long_wavelengths": 2.52, "electronic_permittivity": 6.33, "refractive_index_at_589_nm": 2.75, "refractive_index_at_589_nm_by_polarisation": {"at 15° from c": 2.41, "at 28° from a": 2.76, "along b": 3.04}, "birefringence_at_long_wavelengths": 0.473, "birefringence_at_589_nm": 0.633, "abbe_number": null, "onset_of_direct_absorption_at_1_per_μm_eV": 2.41, "onset_above_band_gap_eV": 0.51, "onset_of_direct_absorption_at_10_per_μm_eV": 2.9, "direct_absorption_at_589_nm_per_μm": 0.12, "efficiency_of_an_ideal_solar_cell_0.5_μm_thick_by_direct_absorption_percent": 12.5}, "structure": {"cell": {"a": 10.151, "b": 8.371, "c": 3.003, "beta": 102.91}, "sites": [["Fe", "4i", 0.1778, 0, 0.7024], ["Au", "4g", 0, 0.3161, 0], ["O", "4i", 0.3704, 0, 0.8239], ["O", "8j", 0.1381, 0.1477, 0.1699]], "relaxed_in": "r²SCAN+U (U = 2.5 eV on Fe)", "starting_structure": "a calculated one from the Alexandria database"}, "ground_state": {"method": "r²SCAN+U", "program": "dft", "energy_above_hull_meV_per_atom": 118, "magnetic_order": "antiferromagnetic"}, "notes_on_the_results": {"notes": ["Every transition is moved up by 1.08 eV, which makes the least direct gap 1.98 eV, as in HSE06. The band gap in HSE06 is 1.91 eV, and without phonons nothing is absorbed between the two.", "The transition across r²SCAN+U's least direct gap is forbidden or nearly so: its Kane energy 2|p|²/m is under 0.01 eV. The first transition at that point whose mean Kane energy is 1 eV or more lies 2.68 eV higher.", "Direct absorption that is under 1 per μm, but can still matter in a thick piece, begins at the least direct gap of 1.98 eV.", "Some polarisation reaches 1 per μm at 2.36 eV, and at 2.57 eV all of them do, a spread of 0.22 eV. The first polarisation lies at 23° from a and the last at 17° from c, 84° apart.", "Up to 9 eV, the mean ε₂, smoothed by 0.1 eV, has peaks of 6.9 at 4.6 eV, 6.5 at 6.0 eV and 6.4 at 7.4 eV.", "Light of 589 nm lies above the direct gap, so the index there is the real part of a complex one, which we haven't tested and which can change fast with the wavelength. The mean index rises by 0.2573 from 656 to 486 nm, for an Abbe number of 6.8, which doesn't count, since the crystal absorbs at or near those wavelengths.", "Sunlight (AM1.5G) offers 16.8 mA/cm² above the band gap of 1.91 eV, of which a film 500 nm thick on a mirror, with no reflection at its front, absorbs 8.6 by direct transitions. With only the radiative loss of a perfect absorber with that gap, a film's efficiency would be 12.5%. That is as uncertain as the absorption near the edge.", "The shift exceeds the gap that it corrects, so the strength of the absorption near the edge is uncertain. Where that absorption is strong, the index is uncertain too, even at long wavelengths. In a magnet one shift for all transitions is crude, and those within an ion's own shell, which colour many such crystals, are missing. If p, d or f levels of Au form a band edge, spin–orbit coupling mixes them, which can brighten a weak or forbidden transition, though not one that parity forbids, and can shrink the spread between polarisations."]}, "run_times": {"this_property": ["HSE06 single point (20 atoms, 32 k-points, spin-polarised): 33 s on 16 vCPUs (AMD EPYC).", "r²SCAN+U single point with independent-particle optics (20 atoms, 144 k-points, 36-point k-mesh for the optics, 182 bands, k·p interpolation between the k-points, spin-polarised): 54 s on 16 vCPUs (AMD EPYC).", "r²SCAN+U single point with independent-particle optics (20 atoms, 144 k-points, 1 k-point for the optics, 46 empty bands, spin-polarised): 51 s on 16 vCPUs (AMD EPYC).", "Together these used 37 vCPU-minutes."]}}